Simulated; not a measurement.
{"formula": "MgHf2FeIr2Al2", "space_group": "P-4m2", "property": "orbital make-up of the electronic states", "method": {"name": "r²SCAN, with Löwdin's projections of the states", "program": "our DFT code", "known_error": "In our tests on 61 crystals, our DFT code and VASP agreed within 0.05 eV on a centre and 1 point on a share nine times in ten, but another choice of orbitals often changes a share by 10 to 60% of itself, and typically moves a centre by 0.1 eV, or by 0.3 for an early metal's d and 0.7 for a metal's p."}, "notes": ["Our DFT code projects the states on free atoms' orbitals, made orthogonal by Löwdin's method, and our own script averages over energy, so counts and shares are approximate.", "A shell's centre is the mean energy of the middle 80% of its filled states, over all its element's atoms, and its marks are the means around their 10% and 90% points. Its count includes its share of the bonds, so a formally empty shell has one too.", "Energies are from the Fermi level, and states are counted down to −12 eV, or −17 for Hf 5d and Al 3p. A shell may have gaps between its marks, so its centre is a mean and needn't be a level. Weight in a distant band can pull a mark far out, and the centre too.", "Densities of states are of both spins, and are converged to about 5%, except beside narrow peaks and in dips. Those at the Fermi level are averaged over about 0.1 eV, so beside a steep edge they take in its tail.", "The rest of the states lies in shells that aren't named, such as most elements' outer s, or in no orbital, as between the atoms. Most metals' empty p shells aren't projected on, so their neighbours' counts and shares take in part of that weight.", "These states are calculated without spin–orbit coupling, which would split Hf 5d and Ir 5d.", "The remaining notes are on the crystal's structure and ground state.", "r²SCAN puts the magnetic metals Cr, Fe and Co too low in energy beside many of their compounds, so one that has been made can seem unstable, most of all where that element is among its competing phases.", "r²SCAN can give a metal moments that are too large, or that the real one lacks, and can choose the wrong order."], "structure": {"cell": {"a": 4.44, "c": 6.387}, "sites": [["Mg", "1a", 0, 0, 0], ["Hf", "2g", 0, 0.5, 0.2615], ["Fe", "1c", 0.5, 0.5, 0.5], ["Ir", "1b", 0.5, 0.5, 0], ["Ir", "1d", 0, 0, 0.5], ["Al", "2g", 0, 0.5, 0.7379]], "relaxed_in": "r²SCAN", "starting_structure": "a calculated one from the Open Quantum Materials Database"}, "values": {"filled_shells": {"Hf 5d": {"electrons_per_atom": 3.3, "centre_eV": -2.82, "lower_mark_eV": -5.7, "upper_mark_eV": -0.7}, "Fe 3d": {"electrons_per_atom": 6.9, "centre_eV": -1.93, "lower_mark_eV": -3.8, "upper_mark_eV": -0.4}, "Ir 5d": {"electrons_per_atom": 8.0, "centre_eV": -3.27, "lower_mark_eV": -4.9, "upper_mark_eV": -1.6}, "Al 3p": {"electrons_per_atom": 2.6, "centre_eV": -3.42, "lower_mark_eV": -6.2, "upper_mark_eV": -0.8}}, "states_at_the_fermi_level_per_eV_per_atom": 0.45, "mean_states_per_eV_per_atom_in_ranges_from_the_fermi_level": {"−1.5 to 0 eV": 0.69, "−0.3 to 0 eV": 0.53, "0 to 0.3 eV": 0.43, "0 to 1.5 eV": 0.22}, "shares_at_the_fermi_level_percent": {"Fe 3d": 45, "Hf 5d": 17, "Ir 5d": 16, "Al 3p": 11, "the rest": 11}, "states_at_the_fermi_level_per_eV_per_atom_of_its_element": {"Hf 5d": 0.31, "Fe 3d": 1.6, "Ir 5d": 0.28, "Al 3p": 0.2}}, "ground_state": {"method": "r²SCAN", "program": "our DFT code", "energy_above_hull_meV_per_atom": 88, "magnetic_order": "antiferromagnetic"}, "notes_on_the_results": {"notes": ["Within 1.5 eV of the Fermi level the density of states, per eV and atom and averaged over about 0.1 eV, is highest (0.88) at −0.80 eV. Within 1.5 eV of the Fermi level it is lowest (0.061) at +1.00 eV."]}, "run_times": {"this_property": ["Our DFT code, r²SCAN single point with density of states, 2 runs (16 atoms, 11×11×11 k-mesh for the density of states, spin-polarised): 2.0 min (6×6×6 k-mesh) and 2.4 min (9×9×9 k-mesh) on 16 vCPUs (AMD EPYC)."]}}